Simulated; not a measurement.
{"material": "amorphous Ta₄₁Zr₃₅Ti₂₄ oxide", "family": "optical oxide films and glasses", "design": {"base": "Ta", "second": "Zr", "second_percent": 35, "third": "Ti", "third_percent": 24, "fourth": null, "fourth_percent": 0}, "nominal_atomic_percent": {"O": 68.8, "Ta": 12.79, "Ti": 7.49, "Zr": 10.92}, "method": "One cell of this glass, which learned potentials quenched from the melt and DFT then relaxed. One cell's values scatter about the glass's. Springs kept the hot anions from pairing. So fast a quench leaves more disorder than a real glass has, and the composition may really crystallise or unmix. VASP then calculated the cells in r²SCAN+rVV10 at one k-point, without spin. A cell counts as relaxed if no force is over 0.15 eV/Å. A learned potential proposes how the ions follow a strain or a field, and directions in which it slides are pinned. That can leave one cell's modulus a fifth too high. The moduli are Voigt's averages, an upper bound. Neighbours are counted within 1.32 times the cation's usual distance to its three nearest anions, and their means are over the cations. The mean bond length averages each kind of bond's median. The formation energy is from the elements' crystals and molecules, whose runs had their own cutoff and k-meshes, with no correction. The electrons' responses are plain r²SCAN's. The spectrum is of independent electrons on a finer mesh, with the empty bands raised by HSE06's shift. Tauc's line is fitted where α is 30,000 to 200,000 per cm, and no gap is given where it ends well below the cells' lowest transitions. The index is at 633 nm, from ε∞ in a finite field, with that spectrum's dispersion.", "check_against_measurements": {"summary": "Against measurements on dense films and bulk glasses of oxides and oxynitrides, this method's mean error, and its root-mean-square error in a change, were: density 1% low and 5% (45 cases); Young's modulus 18% low and 21% (29 cases); index 1% high and 3% (34 cases); dielectric constant κ 3% low and 37% (76 cases); Tauc gap 13% low and 23% (31 cases, and 1 with no value). Over amorphous materials of all sorts, they were 1% high and 2% for 50 bond lengths, and 1% high and 13% for 53 coordination numbers. No formation energy or thermal conductivity was compared.", "properties": {"density": {"bar": "met", "least_change_taken_as_resolved": "12%"}, "Young's modulus": {"bar": "missed, with an error in a change of 21% (23% among films), against a bar of 11% and 64% for predicting no change", "least_change_taken_as_resolved": "26%"}, "refractive index": {"bar": "missed, with an error in a change of 4.1% among films, against a bar of 3.5% and 19% for predicting no change", "least_change_taken_as_resolved": "7%"}, "dielectric constant κ": {"bar": "missed, with an error in a change of 37% (45% among films), against a bar of 15% and 90% for predicting no change", "least_change_taken_as_resolved": "57%"}, "Tauc gap": {"bar": "missed, with an error in a change of 23%, against a bar of 9% and 39% for predicting no change", "least_change_taken_as_resolved": "26%"}, "mean bond length": {"bar": "missed, with an error in a change of 2.7% among films, against a bar of 2% and 22% for predicting no change", "least_change_taken_as_resolved": "4%"}, "mean coordination number": {"bar": "missed, with an error in a change of 13% (15% among films), against a bar of 10% and 69% for predicting no change", "least_change_taken_as_resolved": "17%"}}}, "known_limit": "In the comparison with measurements, five of nine films with much La or Zr had a calculated κ of 1.6 to 1.8 times the measured one, though two of LaLuO₃ had a third too little. So a rise in κ that comes from adding either may not be real.", "atoms_in_the_cell": {"O": 71, "Ta": 14, "Ti": 7, "Zr": 11}, "density_g_per_cm3": 6.359, "youngs_modulus_gpa": 115.242, "mean_coordination": 5.938, "mean_bond_length_angstrom": 2.026, "formation_energy_ev_per_atom": -3.303, "bulk_modulus_gpa": 76.764, "shear_modulus_gpa": 46.105, "failures": [], "structure_from_the_learned_potential": {"cubic_cell_side_angstrom": 10.977, "positions_angstrom": {"O": [[9.798, 3.555, 5.894], [5.362, 10.87, 4.674], [4.701, 5.707, 8.263], [9.427, 10.172, 0.132], [2.983, 8.219, 8.772], [4.134, 10.024, 7.101], [5.324, 0.668, 10.222], [9.476, 0.921, 3.016], [1.207, 10.407, 7.72], [1.386, 4.213, 2.713], [3.574, 1.941, 4.263], [0.005, 5.94, 5.053], [0.33, 8.376, 9.826], [2.808, 2.58, 9.43], [9.012, 8.06, 6.922], [3.792, 4.02, 2.906], [7.573, 9.982, 6.392], [8.794, 8.351, 9.261], [8.852, 3.396, 3.539], [3.715, 6.338, 2.604], [7.917, 1.486, 5.307], [5.187, 3.247, 9.124], [7.961, 1.25, 0.341], [0.746, 2.178, 4.649], [6.54, 9.896, 1.073], [7.628, 9.623, 3.769], [2.301, 4.44, 5.593], [5.159, 3.993, 6.445], [6.627, 1.205, 2.672], [10.075, 3.846, 9.565], [6.235, 6.301, 2.081], [8.69, 7.126, 4.289], [0.956, 0.552, 2.022], [6.273, 3.768, 3.109], [7.259, 4.909, 8.519], [7.899, 5.217, 6.175], [2.913, 1.927, 6.803], [0.673, 7.775, 7.163], [6.29, 7.567, 7.418], [4.32, 8.149, 0.066], [6.109, 6.623, 10.441], [5.188, 8.602, 2.69], [10.025, 5.748, 2.51], [6.307, 9.074, 9.533], [7.999, 7.833, 0.938], [0.47, 2.314, 7.82], [4.317, 0.143, 2.362], [9.909, 6.433, 10.408], [1.143, 4.257, 0.14], [8.187, 2.302, 7.895], [3.304, 1.998, 1.068], [4.021, 4.733, 0.149], [2.521, 9.183, 1.84], [1.85, 4.708, 8.116], [1.576, 7.299, 3.503], [5.633, 6.094, 4.951], [10.711, 8.299, 1.729], [5.756, 2.918, 0.693], [2.48, 10.528, 10.627], [2.261, 10.832, 5.483], [9.78, 2.866, 1.23], [5.537, 1.32, 7.006], [10.443, 8.999, 4.491], [1.949, 6.688, 0.669], [10.416, 5.738, 7.733], [7.697, 10.845, 8.684], [7.906, 4.439, 0.469], [0.404, 1.498, 10.483], [3.363, 8.692, 4.811], [10.257, 0.535, 5.936], [2.774, 6.842, 6.451]], "Ta": [[4.092, 0.494, 5.902], [6.046, 7.924, 1.03], [2.626, 0.102, 1.393], [9.617, 8.292, 0.156], [0.885, 2.995, 9.575], [2.183, 3.316, 4.142], [8.7, 8.825, 5.108], [10.775, 7.359, 3.375], [9.643, 1.862, 4.602], [2.645, 5.098, 1.321], [7.333, 0.919, 7.018], [1.017, 0.886, 6.661], [6.08, 5.592, 6.762], [1.242, 5.863, 6.647]], "Ti": [[10.277, 7.472, 8.363], [4.421, 2.205, 10.455], [6.094, 10.389, 3.023], [6.967, 10.906, 10.508], [7.532, 8.946, 8.07], [3.324, 8.114, 3.187], [5.3, 5.355, 3.291]], "Zr": [[4.823, 2.205, 2.591], [3.638, 3.689, 7.755], [6.186, 4.659, 10.313], [10.041, 4.804, 0.576], [2.212, 8.471, 10.664], [9.005, 4.108, 7.798], [10.156, 0.865, 1.022], [2.462, 8.924, 6.713], [4.899, 7.64, 9.036], [9.181, 5.051, 4.603], [7.748, 2.797, 1.769]]}}, "structure_relaxed_by_dft": {"cubic_cell_side_angstrom": 10.936, "positions_angstrom": {"O": [[9.738, 3.558, 5.846], [5.365, 10.833, 4.7], [4.667, 5.682, 8.222], [9.284, 10.139, 0.104], [2.958, 8.162, 8.758], [4.101, 9.962, 7.108], [5.336, 0.642, 10.208], [9.351, 1.012, 2.946], [1.135, 10.343, 7.682], [1.363, 4.174, 2.703], [3.554, 1.899, 4.253], [0.031, 5.93, 5.027], [0.318, 8.405, 9.794], [2.805, 2.526, 9.368], [9.034, 8.12, 6.899], [3.759, 3.988, 2.925], [7.539, 9.979, 6.351], [8.75, 8.299, 9.236], [8.837, 3.451, 3.499], [3.746, 6.301, 2.54], [7.827, 1.551, 5.276], [5.178, 3.219, 9.095], [7.938, 1.276, 0.315], [0.699, 2.126, 4.646], [6.534, 9.846, 1.096], [7.678, 9.637, 3.751], [2.27, 4.382, 5.588], [5.152, 3.973, 6.398], [6.607, 1.18, 2.659], [10.034, 3.839, 9.523], [6.253, 6.248, 2.077], [8.744, 7.205, 4.296], [0.924, 0.552, 2.042], [6.25, 3.734, 3.114], [7.211, 4.904, 8.487], [7.88, 5.24, 6.151], [2.839, 1.898, 6.761], [0.687, 7.717, 7.175], [6.281, 7.549, 7.389], [4.31, 8.147, 0.077], [6.064, 6.582, 10.41], [5.203, 8.551, 2.716], [9.981, 5.78, 2.487], [6.32, 9.026, 9.526], [7.985, 7.764, 0.945], [0.402, 2.284, 7.755], [4.311, 0.128, 2.374], [9.922, 6.428, 10.333], [1.145, 4.21, 0.125], [8.123, 2.299, 7.867], [3.286, 1.989, 1.075], [4.007, 4.673, 0.15], [2.509, 9.143, 1.865], [1.829, 4.642, 8.103], [1.627, 7.189, 3.455], [5.617, 6.098, 4.925], [10.723, 8.348, 1.708], [5.743, 2.879, 0.696], [2.475, 10.498, 10.608], [2.22, 10.756, 5.456], [9.78, 2.863, 1.196], [5.44, 1.352, 7.018], [10.558, 8.999, 4.465], [1.935, 6.648, 0.652], [10.357, 5.716, 7.687], [7.642, 10.807, 8.629], [7.886, 4.42, 0.491], [0.398, 1.467, 10.407], [3.35, 8.66, 4.8], [10.121, 0.459, 5.857], [2.77, 6.79, 6.417]], "Ta": [[4.044, 0.474, 5.895], [6.036, 7.884, 1.034], [2.607, 0.105, 1.423], [9.586, 8.273, 0.161], [0.885, 2.98, 9.501], [2.159, 3.263, 4.132], [8.79, 8.923, 5.104], [10.787, 7.376, 3.342], [9.565, 1.905, 4.578], [2.627, 5.055, 1.321], [7.245, 0.938, 6.978], [0.941, 0.85, 6.597], [6.058, 5.584, 6.744], [1.226, 5.815, 6.632]], "Ti": [[10.238, 7.44, 8.381], [4.408, 2.158, 10.412], [6.095, 10.335, 3.045], [6.991, 10.837, 10.482], [7.513, 8.927, 8.015], [3.335, 8.069, 3.181], [5.292, 5.332, 3.286]], "Zr": [[4.809, 2.189, 2.579], [3.642, 3.644, 7.713], [6.157, 4.618, 10.306], [9.995, 4.787, 0.569], [2.209, 8.448, 10.637], [8.955, 4.097, 7.768], [10.115, 0.866, 0.984], [2.429, 8.867, 6.697], [4.89, 7.617, 9.011], [9.145, 5.109, 4.565], [7.738, 2.755, 1.794]]}}, "run_times": ["melt and quench on the learned potential PET-MAD-S 1.6 (with VASP's single points, to correct its pressure), 6 runs (96 to 103 atoms): 5,354 to 9,080 s each on 4 vCPUs (AMD EPYC).", "r²SCAN+rVV10 relaxation in VASP, 6 runs (96 to 103 atoms): 477 to 927 s each on 16 vCPUs (AMD EPYC, Intel Xeon).", "r²SCAN response to a field in VASP, 4 runs (96 to 103 atoms): 998 to 2,627 s each on 16 vCPUs (AMD EPYC, Intel Xeon).", "r²SCAN+rVV10 force constants in VASP, 4 runs (96 to 103 atoms): 620 to 1,228 s each on 16 vCPUs (AMD EPYC).", "r²SCAN+rVV10 elastic constants in VASP, 6 runs (96 to 103 atoms): 861 to 1,624 s each on 16 vCPUs (AMD EPYC, Intel Xeon).", "HSE06 levels in VASP, 4 runs (96 to 103 atoms): 220 to 349 s each on 16 vCPUs (AMD EPYC).", "r²SCAN optical spectrum in VASP, 4 runs (96 to 103 atoms): 847 to 1,510 s each on 16 vCPUs (AMD EPYC)."]}